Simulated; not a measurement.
{"formula": "Mn(SO4)F", "space_group": "C2/c", "property": "altermagnetism and spin splitting", "method": {"name": "r²SCAN+U (U = 1.7 eV on Mn)", "program": "dft", "known_error": "Its classing of a given order agreed with a second analysis for all 137 antiferromagnets in our tests, so it is as sure as the calculated order and structure."}, "notes": ["The remaining notes are on the crystal's structure and ground state.", "In our tests on oxides, the gap in r²SCAN with a U missed measured ones by 0.5 eV on average, and was about as often too wide as too narrow.", "r²SCAN+U can choose the wrong magnetic order, or give one to a crystal that really has none."], "caution": "The crystal's structure or ground state is in some doubt; see the notes after the results.", "structure": {"cell": {"a": 7.156, "b": 7.35, "c": 7.096, "beta": 117.62}, "sites": [["Mn", "4c", 0.25, 0.25, 0], ["S", "4e", 0, 0.1359, 0.25], ["O", "8f", 0.1, 0.2652, 0.1608], ["O", "8f", 0.1603, 0.0266, 0.4196], ["F", "4e", 0, 0.6753, 0.25]], "relaxed_in": "r²SCAN+U (U = 1.7 eV on Mn)", "starting_structure": "a calculated one, made by putting other elements into a structure from the Materials Project or the Crystallography Open Database and relaxing it with the learned potential PET-OMat"}, "values": {"is_altermagnet": false, "largest_spin_moment_within_a_sphere_μB": 3.36, "best_other_order_less_best_altermagnet_meV_per_magnetic_atom": -16}, "ground_state": {"method": "r²SCAN+U", "program": "dft", "energy_above_hull_meV_per_atom": 16, "magnetic_order": "antiferromagnetic"}, "notes_on_the_results": {"notes": ["In the calculated order, spins are parallel out to 3.69 Å, and opposed in all of the Mn–Mn pairs at 5.11 Å and in all at 5.13 Å. The real crystal's pattern can be another.", "It isn't an altermagnet, since a translation takes one spin's atoms to the other's, which makes the two spins' bands the same at every k-point. Of the orders that were searched, the best altermagnet lies 16 meV per Mn higher. That compares the best order of each sort on the structure and k-points of the search's rougher runs, and so leaves out what each gains by relaxing.", "The remaining notes are on the crystal's structure and ground state.", "The crystal lies 16 meV per atom above another structure of this formula, one built by analogy with a form of FeSO₄F, in space group P-1.", "In rougher runs, whose k-points may differ, another magnetic order has nearly the lowest one's energy, and a gap in r²SCAN+U that is about 0.4 eV wider."]}}